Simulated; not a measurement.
{"formula": "RhTiRuSe4", "space_group": "Cm", "property": "band gap", "method": {"name": "HSE06, without phonons or spin–orbit coupling", "program": "dft", "known_error": "In our tests HSE06 and r²SCAN disagreed on which magnets are half-metals, as on Co₂MnSi and Co₂FeSi, and we have no test of one spin's gap against measurement."}, "notes": ["HSE06 exaggerates a metal's splitting of the spins, and can make a half-metal of one that really has no such gap, or no moments.", "The calculation keeps the crystal's symmetry, so it could miss a gap that needs orbitals or charges to order, or atoms to pair."], "caution": "Some of these results are doubtful; see the notes after them.", "structure": {"cell": {"a": 12.771, "b": 3.643, "c": 6.2, "beta": 116.24}, "sites": [["Rh", "2a", 0, 0, 0], ["Ti", "2a", 0.4778, 0, 0.3819], ["Ru", "2a", 0.7207, 0, 0.6901], ["Se", "2a", 0.0993, 0, 0.7175], ["Se", "2a", 0.3708, 0, 0.6807], ["Se", "2a", 0.6302, 0, 0.2445], ["Se", "2a", 0.8431, 0, 0.1349]], "relaxed_in": "r²SCAN", "starting_structure": "a calculated one from the Open Quantum Materials Database"}, "values": {"band_gap_eV": 0.0, "gap_of_one_spin_eV": 0.42, "sizes_of_the_largest_moments_within_atomic_spheres_μB": {"Ti": 0.76}}, "ground_state": {"method": "r²SCAN", "program": "dft", "energy_above_hull_meV_per_atom": 61, "band_gap_eV": 0.0, "magnetic_order": "ferromagnetic", "kind_of_order_is_decided_in_this_method": false}, "notes_on_the_results": {"notes": ["It is a half-metal in HSE06: the minority spin has a gap of 0.42 eV, with the Fermi level about 0.2 eV above the gap's lower edge.", "In r²SCAN it isn't a half-metal.", "HSE06's run for the gap ends with other moments than the ground state's: the net moment per formula unit goes from 0.37 to 1.00 μB.", "The remaining notes are on the crystal's structure and ground state.", "The magnetic order is undecided, since the lowest states are too close to rank with confidence. DFT often gives a metal weak moments that the real one lacks, so this one's may not be real."]}, "run_times": {"this_property": ["HSE06 single point with band energies, 2 runs (7 atoms, 135 k-points, bands at 15 k-points, spin-polarised): 85 s to 1.8 min each on 16 vCPUs (AMD EPYC).", "PBEsol+U single point, 2 runs (7 atoms, 30 k-points, spin-polarised): 6 to 8 s each on 4 vCPUs.", "PBEsol+U search for the lowest filling of the orbitals (7 atoms, 30 k-points, spin-polarised, light settings): 42 s on 4 vCPUs (AMD EPYC).", "Together these used 55 vCPU-minutes."]}}